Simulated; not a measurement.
{"formula": "Ba8Te4Se3S", "space_group": "R-3m", "property": "orbital make-up of the electronic states", "method": {"name": "r²SCAN+rVV10, with Löwdin's projections of the states", "program": "our DFT code", "known_error": "In our tests on 61 crystals, our DFT code and VASP agreed within 0.05 eV on a centre and 1 point on a share nine times in ten, but another choice of orbitals often changes a share by 10 to 60% of itself, and typically moves a centre by 0.1 eV, or by 0.3 for an early metal's d and 0.7 for a metal's p."}, "notes": ["Our DFT code projects the states on free atoms' orbitals, made orthogonal by Löwdin's method, and our own script averages over energy, so counts and shares are approximate.", "A shell's centre is the mean energy of the middle 80% of its filled states, over all its element's atoms, and its marks are the means around their 10% and 90% points. Its count includes its share of the bonds, so a formally empty shell has one too.", "Energies are from the valence-band top, and states are counted down to −17 eV. A shell may have gaps between its marks, so its centre is a mean and needn't be a level. Weight in a distant band can pull a mark far out, and the centre too.", "The shares of the highest filled and the lowest empty state are means over any states that are degenerate with them. Those within 0.3 eV can differ, since a flatter band nearby can outweigh that state.", "The rest of the states lies in shells that aren't named, such as most elements' outer s, or in no orbital, as between the atoms. Most metals' empty p shells aren't projected on, so their neighbours' counts and shares take in part of that weight.", "The empty d shell of Ba is projected on for the shares, and not for the counts.", "The d shell of Ba is wide enough to take in part of the neighbours' states, so its weight in the filled states can be too high.", "These states are calculated without spin–orbit coupling, which would split Ba 5p, Se 4p and Te 5p.", "The remaining notes are on the crystal's structure and ground state.", "The gap in r²SCAN+rVV10 is typically 20 to 30% too narrow, by our tests.", "With spin–orbit coupling a gap in r²SCAN+rVV10 is usually too narrow, so it needn't be nearer the real one than the gap without."], "structure": {"cell": {"a": 9.579, "c": 23.565}, "sites": [["Ba", "6c", 0, 0, 0.245], ["Ba", "18h", 0.1648, 0.8352, 0.5775], ["Te", "3a", 0, 0, 0], ["Te", "9e", 0.5, 0, 0], ["Se", "9d", 0.5, 0, 0.5], ["S", "3b", 0, 0, 0.5]], "relaxed_in": "r²SCAN+rVV10", "starting_structure": "a calculated one from the Alexandria database"}, "values": {"filled_shells": {"Ba 5p": {"electrons_per_atom": 6.0, "centre_eV": -12.39, "lower_mark_eV": -12.8, "upper_mark_eV": -11.8}, "Te 5s": {"electrons_per_atom": 1.8, "centre_eV": -9.16, "lower_mark_eV": -10.3, "upper_mark_eV": -9.1}, "Te 5p": {"electrons_per_atom": 5.4, "centre_eV": -0.84, "lower_mark_eV": -1.7, "upper_mark_eV": -0.4}, "Se 4p": {"electrons_per_atom": 5.5, "centre_eV": -1.29, "lower_mark_eV": -1.9, "upper_mark_eV": -0.7}, "S 3p": {"electrons_per_atom": 5.5, "centre_eV": -1.36, "lower_mark_eV": -1.8, "upper_mark_eV": -0.8}}, "shares_within_0.3_eV_of_the_valence_band_top_percent": {"Te 5p": 72, "Se 4p": 11, "Ba 5d": 10, "S 3p": 4, "the rest": 2}, "shares_within_0.3_eV_of_the_conduction_band_bottom_percent": {"Ba 5d": 95, "Te 5p": 1, "Se 4p": 1, "the rest": 3}, "shares_of_the_highest_filled_state_percent": {"Te 5p": 73, "Se 4p": 16, "S 3p": 5, "Ba 5d": 3, "the rest": 2}, "shares_of_the_lowest_empty_state_percent": {"Ba 5d": 98, "the rest": 2}}, "ground_state": {"method": "r²SCAN+rVV10", "program": "our DFT code", "energy_above_hull_meV_per_atom": 19, "magnetic_order": "none"}, "notes_on_the_results": {"notes": ["The highest energy at which Ba 5p holds most of the states is −12.21 eV, and the next band begins 1.10 eV above that."]}, "run_times": {"this_property": ["Our DFT code, r²SCAN+rVV10 single point with density of states, 2 runs (16 atoms, 4×4×4 k-mesh, 7×7×7 k-mesh for the density of states): 38 to 49 s each on 16 vCPUs (AMD EPYC).", "Of these, the runs added for the analysis of the shells (methods run: r²SCAN+rVV10) used 10 vCPU-minutes.", "Of these, the runs added for the analysis of the band edges (methods run: r²SCAN+rVV10) used 13 vCPU-minutes.", "A calculation may also rest on runs that weren't added for it."]}}